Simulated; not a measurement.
{"formula": "USbS", "space_group": "P4/nmm", "property": "orbital make-up of the electronic states", "method": {"name": "r²SCAN, with Löwdin's projections of the states", "program": "our DFT code", "known_error": "In our tests on 61 crystals, our DFT code and VASP agreed within 0.05 eV on a centre and 1 point on a share nine times in ten, but another choice of orbitals often changes a share by 10 to 60% of itself, and typically moves a centre by 0.1 eV, or by 0.3 for an early metal's d and 0.7 for a metal's p."}, "notes": ["Our DFT code projects the states on free atoms' orbitals, made orthogonal by Löwdin's method, and our own script averages over energy, so counts and shares are approximate.", "A shell's centre is the mean energy of the middle 80% of its filled states, over all its element's atoms, and its marks are the means around their 10% and 90% points. Its count includes its share of the bonds, so a formally empty shell has one too.", "Energies are from the Fermi level, and states are counted down to −12 eV, or −17 for U 6d, Sb 5s, Sb 5p and S 3p. A shell may have gaps between its marks, so its centre is a mean and needn't be a level. Weight in a distant band can pull a mark far out, and the centre too.", "In reality the 5f states of U are much changed by spin–orbit coupling and by correlation, which are left out, so their figures are only a rough guide.", "Densities of states are of both spins, and are converged to about 5%, except beside narrow peaks and in dips. Those at the Fermi level are averaged over about 0.1 eV, so beside a steep edge they take in its tail.", "The rest of the states lies in shells that aren't named, such as most elements' outer s, or in no orbital, as between the atoms. Most metals' empty p shells aren't projected on, so their neighbours' counts and shares take in part of that weight.", "The d shell of U is wide enough to take in part of the neighbours' states, so its weight in the filled states and at the Fermi level can be too high.", "These states are calculated without spin–orbit coupling, which would split Sb 5p.", "The remaining notes are on the crystal's structure and ground state.", "A partly filled 5f shell has several states in r²SCAN, and a calculation can end in one that is up to 0.1 eV per atom above the lowest, with another gap and another ranking of the magnetic orders. In our tests, r²SCAN's volumes for metals with moments on uranium ran from 4% too small to 7% too large.", "DFT can miss strong correlation in the 5f bands of uranium, so the real states at the Fermi level may be quite different.", "r²SCAN can give a metal moments that are too large, or that the real one lacks, and can choose the wrong order."], "caution": "The crystal's structure or ground state is in some doubt; see the notes after the results.", "values": {"filled_shells": {"U 6d": {"electrons_per_atom": 2.2, "centre_eV": null, "lower_mark_eV": null, "upper_mark_eV": -1.4}, "U 5f": {"electrons_per_atom": 3.2, "centre_eV": -0.51, "lower_mark_eV": -2.2, "upper_mark_eV": -0.2}, "Sb 5s": {"electrons_per_atom": 1.6, "centre_eV": -9.62, "lower_mark_eV": -12.2, "upper_mark_eV": -4.1}, "Sb 5p": {"electrons_per_atom": 3.2, "centre_eV": -3.44, "lower_mark_eV": null, "upper_mark_eV": -1.3}, "S 3p": {"electrons_per_atom": 4.5, "centre_eV": -4.01, "lower_mark_eV": -5.2, "upper_mark_eV": -2.7}}, "states_at_the_fermi_level_per_eV_per_atom": 0.5, "mean_states_per_eV_per_atom_in_ranges_from_the_fermi_level": {"−1.5 to 0 eV": 0.77, "−0.3 to 0 eV": 1.03, "0 to 0.3 eV": 0.29, "0 to 1.5 eV": 0.8}, "shares_at_the_fermi_level_percent": {"U 5f": 72, "Sb 5p": 15, "U 6d": 7, "Sb 5s": 3, "S 3p": 2, "the rest": 1}, "states_at_the_fermi_level_per_eV_per_atom_of_its_element": {"U 6d": 0.099, "U 5f": 1.08, "Sb 5s": 0.042, "Sb 5p": 0.22, "S 3p": 0.036}}, "structure": {"origin_choice": 2, "cell": {"a": 4.13, "c": 8.695}, "sites": [["U", "2c", 0.25, 0.25, 0.3016], ["Sb", "2a", 0.75, 0.25, 0], ["S", "2c", 0.25, 0.25, 0.6278]], "relaxed_in": "r²SCAN", "starting_structure": "a calculated one from the Materials Project"}, "ground_state": {"method": "r²SCAN", "program": "our DFT code", "energy_above_hull_meV_per_atom": 0, "magnetic_order": "ferromagnetic", "kind_of_order_is_decided_in_this_method": false}, "notes_on_the_results": {"notes": ["Part of U 6d lies far down, among the s bands, which pull its lower mark down to −12.2 eV, and can pull its centre too, which comes out at −4.47 eV, so neither is given as a value.", "Part of Sb 5p lies far down, among the s bands, which pull its lower mark down to −8.0 eV, so that isn't given as a value.", "Within 1.5 eV of the Fermi level the density of states, per eV and atom and averaged over about 0.1 eV, is highest (2.24) at +1.40 eV. Within 1.5 eV of the Fermi level it is lowest (0.11) at −0.95 eV.", "The remaining notes are on the crystal's structure and ground state.", "The ground state's moments on uranium are the spins alone, without the orbital moments that spin–orbit coupling brings. The real moments on uranium, and their order, may be quite different, and in many such metals they vanish.", "The magnetic order is undecided, since the lowest states are too close to rank with confidence."]}, "run_times": {"this_property": ["Our DFT code, r²SCAN single point with density of states (6 atoms, 324 k-points, 2,048-point k-mesh for the density of states, spin-polarised): 22 s on 16 vCPUs (AMD EPYC)."]}}